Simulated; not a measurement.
{"formula": "Zr2NbTe4", "space_group": "C2/m", "property": "band gap", "method": {"name": "HSE06, without phonons or spin–orbit coupling", "program": "dft", "known_error": "In our tests HSE06 left no gap in two magnets that are measured to have one of about 1 eV or more."}, "notes": ["The calculation keeps the crystal's symmetry, so it could miss a gap that needs orbitals or charges to order, or atoms to pair.", "Spin–orbit coupling, which is left out, can open a gap in a partly filled 4d or 5d shell.", "The remaining notes are on the crystal's structure and ground state.", "r²SCAN+rVV10 can give a metal moments that are too large, or that the real one lacks, and can choose the wrong order."], "caution": "The crystal's structure or ground state is in some doubt; see the notes after the results.", "values": {"band_gap_eV": 0.0}, "structure": {"cell": {"a": 15.111, "b": 3.878, "c": 7.141, "beta": 117.14}, "sites": [["Zr", "4i", 0.2511, 0, 0.2907], ["Nb", "2a", 0, 0, 0], ["Te", "4i", 0.1055, 0, 0.4437], ["Te", "4i", 0.3697, 0, 0.0423]], "relaxed_in": "r²SCAN+rVV10", "starting_structure": "a calculated one from the Alexandria database"}, "ground_state": {"method": "r²SCAN+rVV10", "program": "dft", "energy_above_hull_meV_per_atom": 58, "band_gap_eV": 0.0, "band_gap_with_spin_orbit_eV": 0.0, "magnetic_order": "antiferromagnetic"}, "notes_on_the_results": {"notes": ["The remaining notes are on the crystal's structure and ground state.", "In its magnetic order, a distortion shifts atoms by up to 0.01 Å, which is averaged out in the structure that is given."]}, "run_times": {"this_property": ["HSE06 single point with band energies (14 atoms, 4×4×4 k-mesh, bands at 7 k-points, spin-polarised): 80 s on 32 vCPUs (AMD EPYC).", "PBEsol+U single point, 6 runs (14 atoms, 8 k-points, spin-polarised): 10 to 16 s each on 4 vCPUs (Intel Xeon), summing to 86 s.", "PBEsol+U search for the lowest filling of the orbitals (14 atoms, 8 k-points, spin-polarised, light settings): 28 s on 4 vCPUs (Intel Xeon).", "HSE06 single point (14 atoms, 4×4×4 k-mesh, spin-polarised): 50 s on 32 vCPUs (Intel Xeon).", "Together these used 77 vCPU-minutes."]}}